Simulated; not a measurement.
{"formula": "MnPSe3", "space_group": "R-3", "property": "surface energy and band edges", "of": {"face": "(0 1 -1 2)", "termination": "half a plane of Se, with Mn at 0.81 Å, 2 Se at 1.63 Å and P at 1.89 Å beneath it as cut"}, "method": {"name": "r²SCAN+rVV10 on a slab, with HSE06 for the band edges that are marked so", "program": "dft", "known_error": "Magnets with a gap are untested, and on ten faces of other crystals ionisation energies were on average 0.8 eV too low in r²SCAN and 0.4 eV off in HSE06, and up to 1.7 and 1.1 too low."}, "notes": ["The slab was started in the crystal's magnetic order, and no other was tried at the face.", "Layers, chains or molecules can stay where the learned potential left them, with forces under the limit, so the outer atoms' moves are unsure.", "The moments are sizes, for each element's outermost atoms, however deep those lie. Each is within a sphere whose radius is about 0.4 of its atom's shortest bond, so a change in that bond at the face changes the value by that alone.", "The cut leaves half of one plane on each side, and a face that ends in a whole plane can have very different values.", "The cut breaks 8.3 Mn–Se (2.71 to 2.72 Å) bonds per nm², for the two new faces together.", "The slab's atoms weren't shaken in DFT, so any distortion that orders the orbitals at the face may have been missed. In our tests with a U on six faces whose ions have a choice of orbitals, shaking lowered two surface energies, by 12 and 23%.", "The slab is bare and stoichiometric. A learned potential (PET-OMat) chose its cut and starting positions, from which r²SCAN+rVV10 relaxed it, with its middle held. A reconstruction may have been missed.", "The remaining notes are on the crystal's structure and ground state.", "Without a U, the gap in r²SCAN+rVV10 of a compound with moments on an open d shell can be several times too narrow.", "r²SCAN+rVV10 can choose the wrong magnetic order, or give one to a crystal that really has none."], "values": {"surface_energy_J_per_m2": 0.44, "ionisation_energy_eV": 5.36, "electron_affinity_eV": 3.78, "ionisation_energy_hse06_eV": 5.84, "electron_affinity_hse06_eV": 3.42, "gap_at_face_eV": 1.58, "tensile_surface_stress_averaged_over_directions_N_per_m": 0.3, "outer_atoms_move_out_from_slab_middle_A": {"Se": -0.01}, "moment_within_spheres_of_topmost_atoms_μB": {"Mn": 4.28}, "their_moment_within_spheres_in_the_crystal_μB": {"Mn": 4.38}}, "structure": {"cell": {"a": 6.354, "c": 20.072}, "sites": [["Mn", "6c", 0, 0, 0.1675], ["P", "6c", 0, 0, 0.4446], ["Se", "18f", -0.0009, 0.3351, 0.2512]], "relaxed_in": "r²SCAN+rVV10", "starting_structure": "a calculated one from the Materials Project", "slab": {"atoms": 50, "thickness_A": 24.1, "surface_cell": {"a": 6.35, "b": 7.63, "gamma": 90.0}}}, "ground_state": {"method": "r²SCAN+rVV10", "program": "dft", "energy_above_hull_meV_per_atom": 0, "magnetic_order": "antiferromagnetic"}, "notes_on_the_results": {"notes": ["Another cut of this face gives 0.48 J/m²."]}, "run_times": {"this_property": ["The learned potential PET-OMat, first guess at the structure, which DFT may not use (10 atoms): 15 s on 4 vCPUs (AMD EPYC).", "The learned potential PET-OMat, screening and relaxations of candidate slabs, 3 runs (at most 96 atoms): from 37 s (1 face) to 2.7 min (13 faces) on 16 vCPUs, summing to 4.1 min.", "r²SCAN+rVV10 relaxation in a fixed cell, 10 runs (spin-polarised, cell with vacuum): from 14 s (30 atoms, 9 k-points, 2 steps) to 3.7 min (40 atoms, 12 k-points, 6 steps) on 16 vCPUs, summing to 15 min.", "r²SCAN+rVV10 single point, 16 runs (spin-polarised): from 17 s (20 atoms, 16 k-points, cell with vacuum) to 2.5 min (50 atoms, 20 k-points, cell with vacuum) on 16 vCPUs, summing to 15 min.", "r²SCAN+rVV10 single point, 4 runs (spin-polarised): from 19 s (10 atoms, 4×4×4 k-mesh) to 39 s (10 atoms, 60 k-points) on 4 vCPUs (AMD EPYC), summing to 2.0 min.", "r²SCAN+rVV10 single point with band energies, 5 runs (spin-polarised, cell with vacuum): from 38 s (30 atoms, 16 k-points, bands at 8 k-points) to 5.1 min (50 atoms, 20 k-points, bands at 20 k-points) on 16 vCPUs (AMD EPYC), summing to 15 min.", "r²SCAN+rVV10 single point with band energies (10 atoms, 36 k-points, bands at 1 k-point, spin-polarised): 18 s on 4 vCPUs (AMD EPYC).", "HSE06 single point with band energies (10 atoms, 36 k-points, bands at 3 k-points, spin-polarised): 45 s on 16 vCPUs (AMD EPYC).", "HSE06 single point, 5 runs (spin-polarised, cell with vacuum): from 12 min (20 atoms, 4 k-points) to 55 min (30 atoms, 9 k-points) on 16 vCPUs (AMD EPYC), summing to 2.7 h.", "Together these used 56 vCPU-hours.", "These runs were for 5 cuts of its faces together."]}}